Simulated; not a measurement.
{"series": "Os adatoms on faces of Pt", "what_changes": "the face", "about": "These values are gathered from the members' own records, and the series may have further members that aren't given here. A pair of members is compared in the methods that have both. The methods disagree on it if two put it in opposite orders, each by more than any stated margin, and it's otherwise too close to tell if one is within that margin. Signs are counted likewise. A percentage is null where the mean size is within the margin. Agreement between methods doesn't show that they're right.", "quantities": [{"quantity": "barrier for hopping, in the easiest direction, in eV", "methods_and_checks": ["Plane-wave PAW in the DFT code. Sites and paths were searched on a learned potential that was corrected to each member's first method, and were converged in every semilocal one, while any hybrid's values are single points. A barrier for hopping is the highest saddle on the lowest route that was found from the adatom's lowest site to a copy of it, less that site's energy. On flat faces, mostly of metals, r²SCAN+rVV10's barriers have a median error of 26% against 87 measurements, which misses our mark of 20%."], "members": [{"member": "Pt(100)", "note": "Its own record lists a doubt, and the adatom is only metastable on the surface. A rearranged structure has an adsorption energy of -7.19 eV in r²SCAN+rVV10.", "r²SCAN+rVV10": 1.611, "PBEsol": 1.689, "RPBE": 1.461}, {"member": "Pt(111)", "note": "Its own record lists a doubt.", "r²SCAN+rVV10": 0.359, "PBEsol": 0.387, "RPBE": 0.361}], "agreement": {"margin": 0.02, "all methods": {"on_each_member's_sign": {"agree": 2, "disagree": 0}, "on_each_pair's_order": {"agree": 1, "disagree": 0}}, "PBEsol against r²SCAN+rVV10": {"on_each_member's_sign": {"agree": 2, "disagree": 0}, "on_each_pair's_order": {"agree": 1, "disagree": 0}, "mean_difference": 0.053, "mean_absolute_difference_as_percent_of_the_mean_size": 5.4, "mean_absolute_difference_in_changes_between_members_as_percent_of_their_mean_size": 4.0}, "RPBE against r²SCAN+rVV10": {"on_each_member's_sign": {"agree": 2, "disagree": 0}, "on_each_pair's_order": {"agree": 1, "disagree": 0}, "mean_difference": -0.074, "mean_absolute_difference_as_percent_of_the_mean_size": 7.7, "mean_absolute_difference_in_changes_between_members_as_percent_of_their_mean_size": 12.1}}}, {"quantity": "adsorption energy, in eV", "methods_and_checks": ["Plane-wave PAW in the DFT code. Sites and paths were searched on a learned potential that was corrected to each member's first method, and were converged in every semilocal one, while any hybrid's values are single points. An adsorption energy is from the clean slab and the free atom, and is negative where the atom binds. Against 26 measured adsorption energies of metal atoms, nearly all on metals, r²SCAN+rVV10's median error is 26% (0.53 eV; always guessing the measured median gives 15%), and it binds too strongly in 21. That misses our mark of 10%."], "members": [{"member": "Pt(100)", "note": "Its own record lists a doubt, and the adatom is only metastable on the surface. A rearranged structure has an adsorption energy of -7.19 eV in r²SCAN+rVV10.", "r²SCAN+rVV10": -6.814, "PBEsol": -7.287, "RPBE": -5.775}, {"member": "Pt(111)", "note": "Its own record lists a doubt.", "r²SCAN+rVV10": -5.53, "PBEsol": -5.976, "RPBE": -4.72}], "agreement": {"margin": 0.02, "all methods": {"on_each_member's_sign": {"agree": 2, "disagree": 0}, "on_each_pair's_order": {"agree": 1, "disagree": 0}}, "PBEsol against r²SCAN+rVV10": {"on_each_member's_sign": {"agree": 2, "disagree": 0}, "on_each_pair's_order": {"agree": 1, "disagree": 0}, "mean_difference": -0.459, "mean_absolute_difference_as_percent_of_the_mean_size": 7.4, "mean_absolute_difference_in_changes_between_members_as_percent_of_their_mean_size": 2.1}, "RPBE against r²SCAN+rVV10": {"on_each_member's_sign": {"agree": 2, "disagree": 0}, "on_each_pair's_order": {"agree": 1, "disagree": 0}, "mean_difference": 0.925, "mean_absolute_difference_as_percent_of_the_mean_size": 15.0, "mean_absolute_difference_in_changes_between_members_as_percent_of_their_mean_size": 17.8}}}]}